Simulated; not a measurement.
{"film": "Rh", "face": "Rh(100)", "precursor": "Rh(EtCp)(chd)", "co_reactants": ["HCOOH"], "abbreviations": {"EtCpH": "1-ethylcyclopentadiene, C7H10", "EtCp": "ethylcyclopentadienyl, C7H9", "chd": "1,3-cyclohexadiene, C6H8", "C6H6": "benzene, C6H6"}, "about": "A calculated cycle of thermal atomic layer deposition (ALD), in growth on one face of the film itself, so it says nothing of nucleation on another material. Its values are calculated, and use a measurement only where they say so. The precursor and the process may never have been tried, and volatility wasn't calculated. * marks an adsorbed species, (g) a gas and (s) a solid. Formulas show which atoms are joined, and no multiple bonds.", "caveat": "In rev-vdW-DF2's tests of this slab with Cl, CO and an adatom, a finer k-mesh than the energies' moved an energy of adsorption by up to 0.01 eV (0.6%), a wider cell (where the site was the same) by 0.007 eV (0.4%), and more held layers by 0.02 eV (1.1%), where the percentages are of those energies' mean size.", "series": ["Thermal ALD on Rh(100) with HCOOH, in which the metal's precursor changes", "Thermal ALD on Rh(100) from Rh(EtCp)(chd), in which the co-reactant changes", "Thermal ALD from Rh(EtCp)(chd) and HCOOH, in which the film or its face changes"], "conditions": "Rh(EtCp)(chd) at 10 Pa for 2 s, then HCOOH at 100 Pa for 10 s, each followed by 5 s in vacuum.", "method": {"slab": "The slab was cut from the crystal at rev-vdW-DF2's lattice (a = 3.811 Å), and is 7.6 Å thick, with its lowest 60% of atoms held. In rev-vdW-DF2 its surface energy is 14% above that of the lowest face that was tried, (111).", "dft": "Plane-wave PAW DFT in our DFT code. Each adsorbed fragment and each step was calculated alone on a slab about 11 to 14 Å wide. Learned potentials proposed poses and paths, and rev-vdW-DF2 gave the structures and the adsorbates' harmonic vibrations. r²SCAN+rVV10, optB88-vdW and RPBE are single points on those. optB88-vdW is close kin to rev-vdW-DF2, so their agreement shows little. RPBE has no dispersion, and can leave a molecule unbound on those structures, which acts as a false barrier to its landing, so its kinetics means little for bulky precursors.", "network": "The steps were listed by rule: the loss of each ligand, the scissions of small fragments, chosen transfers of H and of ligands, and the ways to volatile products. A step outside that list may be faster. A metal complex or silane that any of our cycles doses is taken only in the pose in which it lands, even where a step makes it on the face. Some have a form that is lower by 0.2 to about 2 eV, so such a step can be far too slow. A larger ligand breaks down only by the one or two routes that a rough search with the learned potential PET-MAD found easiest, and takes H in one order. That choice matters: for one Ru precursor, adding other cycles' carbon fragments cut the growth 7 to 600 times, and the precursor's own deposition thousands of times.", "rates": "Harmonic transition-state theory, on the adsorbates' own modes less a saddle's lowest, with those under 50 cm⁻¹ raised to that, and ideal gases with their full entropy. There's no tunnelling, and equivalent paths count once. Diffusion and a molecule's landing in its adsorbed state are assumed to have no barrier. An atom joins or leaves a solid, with no barrier, as a bare adatom. On a flat face a lone one usually lies well above the solid, so the last ligand may leave more easily at a real step or island. A metal atom can also do so with one of the face's O, as at a kink, and in a further run with one halogen. Either can give etching, which may or may not be real. Where DFT's layers of a compound film's own elements, or of Al or Zn, gather into islands, atoms also pass straight between those and the solids, which can speed etching as well as growth, though a step's values are a lone adatom's. Other atoms first have to leave theirs.", "simulation": "Our own mean-field rate equations, with 15 sites a nm² and nothing fitted to measurements, ran from the clean face for up to 100 cycles. Residues can go on building up for thousands, so even a growth that isn't marked as still changing may later fall, or stop. By-products never return, one with a metal, Si or B but no C or H leaves no faster than its vapour pressure in that functional allows (where it isn't also a reactant, and the calculated solids and 100 Pa of O2 can make it up; RPBE's is often many powers of ten above the others', and can give false etching), and the face keeps its structure. In a cycle, residues stay on top and block the face, and a solid that their chemical potentials favour is only noted. The precursor was also run by itself, on the steps that all its cycles on this face share, and once more with its metal's carbides, nitrides, oxides and phosphides free to grow and one atomic layer of the film within reach. Any carbon of its own can also become graphite, with no barrier, in a third such run, and in no other. In those three its own O, and its N except on a nitride, are crowded as its other fragments are. No other solid has a surface of its own, so the model can miss the growth of an oxide that ends a real window. The cycles ended sooner only where they repeated exactly, or were very slow to integrate. Any others are marked as still changing if their deposit varied by over 5% plus 0.005 atoms a nm² in the last 30, unless they swing. A swing's mean can depend on the time steps. Bare foreign adatoms that are under 1e-20 a site name no solid, unless the face also holds islands of them, or bare carbon chains.", "crowding": "A fragment's binding weakens as in DFT's layers of it, or of one with the same two or more atoms other than H, and steeply beyond the densest, which a small cell can make too sharp for a large ligand. Any other, and NH3, is raised by the layer's spreading pressure times its van der Waals footprint, and if it's volatile by at most its binding. Any attraction in DFT's layers is left out, unless single atoms gather into islands. A gas with a calculated vapour pressure counts as volatile above 1e-4 Pa, a sharp switch that can itself start or stop the growth. Only this cycle's own layers lend their curves, so another cycle on this face may crowd the same fragment differently. A molecule that may lie on top of the layer takes almost no room, so one that evaporates slowly can pile up past a layer. A metal complex's saddle is raised as its reactants are, and any other by the mean of its two sides. There are no hydrogen bonds between unlike species, so NH3 and H2O are hindered too much. In 5678 of our rev-vdW-DF2 calculations of a fragment or a saddle in a layer of another, made after this rule was chosen, the mean rise was 0.52 eV, and 0.80 eV by this rule, whose mean error was 0.50 eV (77% of the rises' mean size). 40% of those layers were of O, CO, Cl or F, and 75% on pure metals. A full layer can jam, since a step's products need their whole size in it, which can give a false lack of growth. Growth can be very sensitive to those sizes: making one residue 7% smaller cut one cycle's a hundredfold, and giving fragments that differ only in H their own sizes, in place of one, moved some onsets by over 200 K, in several functionals alike. The model also assumes that H crowds only H, that bare metal atoms crowd only each other, that a co-reactant's own O, N, halogen, Si, B, Al or Zn species crowd only each other (but for O beside a halide or oxide precursor), and that all the rest crowd each other. In DFT's layers those groups do crowd each other. The assumption stands in for a real layer's defects and for reactions on top of it, so the groups' amounts can add up to more than a real face holds. One further run has a single group. Where a layer was calculated in two cells, and its lone fragment binds more strongly in the wider one than in the narrower, that gain is left out, as is any smaller repulsion."}, "checks_against_measurements": ["This model missed our pass mark against published processes (70% of each outcome right, and temperatures within 50 K, better than guessing their median and 75% in order). So did an earlier version, whose cases guided its changes. It ran at its own doses, on flat faces, and is fitted to no case, but wasn't built blind to any. Growth counted, self-limited or not, at any temperature that the paper tried, unless one foreign solid stayed favoured. The figures are rev-vdW-DF2's. Its new cases are too few for a pass. Of 6 processes that grew the metal, it grew it in 3, but all of those are just old cases with one more dose. In 6 that grew an oxide or a nitride, it grew no metal, but nothing else either. For 7 precursors, its temperatures of decomposition were a mean 219 K from the published ones (42% of the absolute temperature; +162 K with its sign), or 120 K (23%; +40 K) if their carbon can become graphite, against 85 K for guessing their median. Many of the published ones are only upper bounds, and one is disputed. On the old cases, which are no test of the changes, it grew the metal in 19 of the 24 that did (RPBE in 4, and rev-vdW-DF2 in 2 if every adsorbate crowds every other), and wrongly in 3 of the 11 that didn't. It was off by 78 K (16%; +58 K) in 18 lowest reported temperatures of growth, against 47 K for guessing, and by 267 K (50%; +255 K) in 8 of decomposition, or 126 K (24%; +37 K) with graphite, against 86 K. Temperatures outside 50 to 650 °C count as those ends, and without graphite 9 of the 15 precursors didn't decompose below 650 °C. Most of the processes that grew the metal burn the ligands of Ru, Rh or Ir, and none confirms the model's growth from a chloride, or of a silicide or an aluminide.", "The model also missed our pass mark on published processes for Co, Cu, Ni, Pt, W and four nitrides, with no silicide or aluminide among them. They were listed beforehand, but the model was then changed after runs on closely related cycles, and a few weren't calculated. In rev-vdW-DF2 it grew the metal in 13 of 15 that did (7 if every adsorbate crowds every other, and 4 in RPBE), though two of those were only a Cu precursor's own decomposition. The count stayed at 13 until more of nitrogen's steps were added, which made it 14, but that came after these results had been seen, so the gain is no test. It grew the metal in just 2 of 12 more that had been set aside as poorer tests. It grew a conducting nitride in 2 of 10 that did, and only from 450 °C. Of 28 that gave an oxide, another nitride or nothing, it wrongly grew the conductor in 11 (4 with that crowding), and nothing in 14. With O₂ or O₃ as the only co-reactant, all 12 processes of Co, Cu, Ni and W really gave oxides, but it gave the metal in 7. It was off by a mean 122 K (23% of the absolute temperature; +89 K with its sign) in 11 lowest reported temperatures of growth, most of all on the nitrides, against 79 K for guessing their median. In 11 temperatures of decomposition, many only bounds and none on Cu or Ni, it was off by 264 K (51%; +264 K), or 135 K (26%; +84 K) with graphite, against 66 K. Those figures count as 650 °C the 2 that didn't grow below that, and the 7 that didn't decompose (1 with graphite).", "Against the tabulated enthalpies of 26 whole reactions of 12 precursors (halides, carbonyls and RuO₄), for each molecule of precursor, the mean absolute error was 1.57 eV (47% of the mean size) in rev-vdW-DF2, 1.59 (47%) in r²SCAN+rVV10, 1.94 (57%) in optB88-vdW and 1.76 (52%) in RPBE. Every one was too far uphill in every method, so the methods' spread doesn't show this error. VASP repeated three of them in all but RPBE, and was a further 0.05 to 0.36 eV uphill (2% to 13% of the error). In rev-vdW-DF2, 93 differences between them of over 0.3 eV (5.1 on average) were 15% off, and 95% had the right sign. So rev-vdW-DF2 missed our pass mark (0.5 eV and 15%). For 3 that burn two precursors' ligands, the mean absolute error was 5.53 eV (8.9% of the mean size) in rev-vdW-DF2, 4.46 (7.1%) in r²SCAN+rVV10, 5.67 (9.1%) in optB88-vdW and 4.88 (7.8%) in RPBE. So rev-vdW-DF2 missed our pass mark (the same).", "Against 15 barriers of small molecules on Ru, Rh, Ir and NiAl, derived from measurements (three are those of functionals that match molecular beams, one of them RPBE), the mean absolute error was 0.41 eV (46% of the mean size) in rev-vdW-DF2, 0.50 (55%) in r²SCAN+rVV10, 0.35 (39%) in optB88-vdW and 0.16 (18%) in RPBE. On average rev-vdW-DF2 put the 7 from the gas 0.56 eV (77%) too low, the 5 splittings on the surface 0.29 eV (31%) too low and the 3 recombinations 0.28 eV (22%) too high. In rev-vdW-DF2, 29 differences between them of over 0.2 eV (0.87 on average) were 58% off, and 86% had the right sign. So rev-vdW-DF2 missed our pass mark (0.2 eV and 25%, with differences under 50% off and 85% right in sign). RPBE met it. Trends between faces are barely tested. No measured case had a halogen, a precursor or a large ligand, or was on Mo or a silicide.", "Against 9 binding energies of H, O and small molecules on Ru, Rh and Ir, derived from measurements, the mean absolute error was 0.33 eV (29% of the mean size) in rev-vdW-DF2, 0.49 (43%) in r²SCAN+rVV10, 0.33 (29%) in optB88-vdW and 0.29 (25%) in RPBE. In rev-vdW-DF2, all of them were too strong. RPBE's error is mostly that of NH₃ and two alkanes, which it binds too weakly or not at all. In rev-vdW-DF2, 7 differences between them of over 0.2 eV (0.61 on average) were 25% off, and 100% had the right sign. So rev-vdW-DF2 missed our pass mark (0.2 eV and 25%, with differences under 50% off and 85% right in sign). Trends between faces are barely tested. No measured case had a halogen, a precursor or a large ligand, or was on Mo or a compound."], "this_network": {"fragments": 100, "steps": {"with a saddle": 135, "with no saddle on their lowest proposed path": 1, "with an estimated top": 4}, "layers": 13}, "how_steps_are_given": "Each functional's list is the reaction energy and the barrier (electronic, in eV), and log10 of the rate constant per second at 200, 300 and 400 °C. All are for the bare face, and count from reactants that lie apart, so crowding changes them. A rate is the constant times each reactant's coverage, and a landing's is for one site at its dose's pressure. The bonds and the prefactor are rev-vdW-DF2's, and the prefactor goes with the electronic barrier at 300 °C. The lists of fastest steps rank only scissions, chosen transfers and desorption, and not additions or most other reverse steps, which may be faster.", "cycle": {"simulation": "rev-vdW-DF2's at 400 °C", "outcome": "self-limited growth", "its last cycle's balance for each Rh atom, to two figures, without traces but with side reactions, which an endless supply of gas can make huge": "Rh(EtCp)(chd)(g) + 220000 HCOOH(g) → Rh(s) + 0.88 C6H6(g) + 210000 CO2(g) + 4300 CO(g) + 210000 H2(g) + 4300 H2O(g)", "route": "One closed route along that cycle's net flows, for one unit of Rh. Others run beside it, so its net reaction needn't be the balance.", "net": {"reaction": "Rh(EtCp)(chd)(g) + 13 HCOOH(g) → Rh(s) + 26 CO(g) + 43/2 H2(g)", "electronic energy, and free energy at 200, 300 and 400 °C with each gas at 1 bar, in eV": {"rev-vdW-DF2": [32.25, 4.37, -0.27, -4.95], "r²SCAN+rVV10": [35.14, 7.26, 2.62, -2.06], "optB88-vdW": [29.93, 2.05, -2.59, -7.27], "RPBE": [27.46, -0.42, -5.07, -9.74]}, "agreement": "The functionals disagree on the sign at 300 °C, where they differ by up to 7.69 eV, or 292% of its mean size.", "by_other_methods": {"about": "Enthalpy at 298 K, partly from measurement. The gases and the solid's free atoms are in each method, in Gaussians, with rev-vdW-DF2's vibrations. The atoms condense by their elements' measured enthalpies of sublimation (CRC Handbook, 2000), and a compound forms from its elements in rev-vdW-DF2. It has no spin–orbit coupling, whose lowering of a heavy atom would put deposition further downhill. No rate or simulation uses it. Against the tabulated enthalpies of 12 reductions of gaseous halides and oxides by H₂, the mean absolute error was 0.46 eV (20% of the mean size) in ωB97M-V, 0.55 (23%) in ωB97M(2) and 0.35 (15%) in CCSD(T). So ωB97M-V missed our pass mark (0.5 eV and 15%). On the 26 reactions by which the slabs' methods were checked, the mean absolute error was 0.72 eV (21% of the mean size) in ωB97M-V, 0.85 (25%) in ωB97M(2) and 0.32 (9.4%) in CCSD(T). On the 3 that burn ligands, the mean absolute error was 1.68 eV (2.7% of the mean size) in ωB97M-V, 1.68 (2.7%) in ωB97M(2) and 0.32 (2.1%) in CCSD(T) (on the 1 that gave a value). No scored case had Rh or Ir.", "enthalpy_at_25_°C_eV": {"CCSD(T)": 18.72, "ωB97M-V": 20.24, "ωB97M(2)": 20.02}}}, "doses": [{"dose": "Rh(EtCp)(chd)", "sum": "Rh(EtCp)(chd)(g) → Rh(s) + CCHCHCC* + 15/2 H2(g) + 8 C*", "steps": [{"step": "Rh(EtCp)(chd)(g) → Rh(EtCp)(chd)*", "rev-vdW-DF2": [-1.87, 0.0, 3.7, 3.6, 3.6], "r²SCAN+rVV10": [-2.33, 0.0, 3.7, 3.6, 3.6], "optB88-vdW": [-1.86, 0.0, 3.7, 3.6, 3.6], "RPBE": [0.2, 0.2, -2.8, -2.4, -2.1]}, {"step": "Rh(EtCp)(chd)* → Rh(cyclo[C(CHCH3)CHCHCHCH])(chd)* + H*", "rev-vdW-DF2": [-3.17, 0.27, 10.9, 11.3, 11.5], "r²SCAN+rVV10": [-3.58, 0.23, 11.4, 11.6, 11.8], "optB88-vdW": [-3.04, 0.35, 10.0, 10.5, 10.9], "RPBE": [-1.83, 0.38, 9.8, 10.3, 10.7], "bonds_at_the_saddle": "C–H 1.40 Å", "log10_prefactor": 13.6}, {"step": "Rh(cyclo[C(CHCH3)CHCHCHCH])(chd)* → Rh(chd)* + cyclo[C(CHCH3)CHCHCHCH]*", "note": "Its top is the highest of several saddles.", "rev-vdW-DF2": [-0.14, 7.7, 8.6, 9.2], "r²SCAN+rVV10": [-0.11, 0.56, 6.9, 7.9, 8.6], "optB88-vdW": [-0.19, 0.43, 8.2, 9.0, 9.6], "RPBE": [-0.35, 0.41, 8.4, 9.2, 9.7], "bonds_at_the_saddle": "Rh–C 2.36 Å", "log10_prefactor": 12.8}, {"step": "Rh(chd)* → Rh(cyclo[CH2CHCHCHCHCH])* + H*", "rev-vdW-DF2": [-0.57, 0.77, 5.8, 7.1, 8.0], "r²SCAN+rVV10": [-0.71, 0.79, 5.7, 7.0, 7.9], "optB88-vdW": [-0.49, 0.83, 5.2, 6.6, 7.6], "RPBE": [-0.19, 0.74, 6.2, 7.4, 8.3], "bonds_at_the_saddle": "C–H 1.45 Å", "log10_prefactor": 13.9}, {"step": "Rh(cyclo[CH2CHCHCHCHCH])* → Rh* + cyclo[CH2CHCHCHCHCH]*", "rev-vdW-DF2": [-0.18, 0.28, 9.4, 10.0, 10.4], "r²SCAN+rVV10": [-0.13, 0.3, 9.2, 9.8, 10.2], "optB88-vdW": [-0.21, 0.25, 9.7, 10.2, 10.6], "RPBE": [-0.29, 0.24, 9.8, 10.3, 10.7], "bonds_at_the_saddle": "Rh–C 3.33 Å", "log10_prefactor": 12.4}, {"step": "cyclo[C(CHCH3)CHCHCHCH]* → cyclo[C(CHCH2)CHCHCHCH]* + H*", "rev-vdW-DF2": [-0.33, 0.39, 9.8, 10.3, 10.7], "r²SCAN+rVV10": [-0.42, 0.36, 10.1, 10.6, 10.9], "optB88-vdW": [-0.26, 0.49, 8.8, 9.5, 9.9], "RPBE": [-0.12, 0.58, 7.8, 8.7, 9.2], "bonds_at_the_saddle": "C–H 1.48 Å", "log10_prefactor": 13.8}, {"step": "cyclo[C(CHCH2)CHCHCHCH]* → cyclo[C(CHCH)CHCHCHCH]* + H*", "rev-vdW-DF2": [0.02, 0.51, 8.8, 9.5, 10.0], "r²SCAN+rVV10": [-0.06, 0.47, 9.1, 9.8, 10.2], "optB88-vdW": [0.1, 0.6, 7.8, 8.7, 9.3], "RPBE": [0.15, 0.63, 7.4, 8.4, 9.0], "bonds_at_the_saddle": "C–H 1.62 Å", "log10_prefactor": 13.9}, {"step": "cyclo[C(CHCH)CHCHCHCH]* → CHCHCHCHCCHCH*", "rev-vdW-DF2": [0.38, 1.03, 2.5, 4.4, 5.7], "r²SCAN+rVV10": [0.31, 1.04, 2.4, 4.3, 5.6], "optB88-vdW": [0.37, 1.08, 2.0, 4.0, 5.3], "RPBE": [0.39, 1.07, 2.1, 4.1, 5.4], "bonds_at_the_saddle": "C–C 2.01 Å", "log10_prefactor": 13.4}, {"step": "cyclo[CH2CHCHCHCHCH]* → C6H6* + H*", "rev-vdW-DF2": [-0.82, 0.22, 10.7, 11.0, 11.2], "r²SCAN+rVV10": [-0.93, 0.18, 11.1, 11.3, 11.5], "optB88-vdW": [-0.77, 0.28, 10.1, 10.5, 10.8], "RPBE": [-0.71, 0.29, 10.0, 10.4, 10.7], "bonds_at_the_saddle": "C–H 1.22 Å", "log10_prefactor": 12.9}, {"step": "CHCHCHCHCCHCH* → CHCHCCHCHCHC* + H*", "rev-vdW-DF2": [-0.17, 0.56, 9.3, 10.1, 10.7], "r²SCAN+rVV10": [-0.25, 0.55, 9.3, 10.1, 10.7], "optB88-vdW": [-0.06, 0.67, 8.1, 9.1, 9.8], "RPBE": [-0.08, 0.64, 8.4, 9.4, 10.0], "bonds_at_the_saddle": "C–H 1.49 Å", "log10_prefactor": 15.0}, {"step": "C6H6* → cyclo[CCHCHCHCHCH]* + H*", "rev-vdW-DF2": [0.91, 1.38, -0.2, 2.1, 3.8], "r²SCAN+rVV10": [0.87, 1.39, -0.2, 2.1, 3.7], "optB88-vdW": [0.97, 1.46, -1.0, 1.4, 3.2], "RPBE": [0.98, 1.45, -1.0, 1.5, 3.2], "bonds_at_the_saddle": "C–H 1.70 Å", "log10_prefactor": 14.3}, {"step": "CHCHCCHCHCHC* → CCHCHCHC* + C2H2*", "rev-vdW-DF2": [-0.16, 1.15, 1.5, 3.5, 5.0], "r²SCAN+rVV10": [-0.28, 1.15, 1.5, 3.5, 5.0], "optB88-vdW": [-0.13, 1.17, 1.3, 3.4, 4.9], "RPBE": [-0.19, 1.14, 1.6, 3.7, 5.1], "bonds_at_the_saddle": "C–C 2.00 Å", "log10_prefactor": 13.7}, {"step": "cyclo[CCHCHCHCHCH]* → cyclo[CCCHCHCHCH]* + H*", "rev-vdW-DF2": [-0.05, 0.49, 9.1, 9.9, 10.4], "r²SCAN+rVV10": [-0.08, 0.51, 8.9, 9.7, 10.3], "optB88-vdW": [-0.08, 0.49, 9.2, 9.9, 10.5], "RPBE": [-0.18, 0.39, 10.3, 10.8, 11.3], "bonds_at_the_saddle": "C–H 1.58 Å", "log10_prefactor": 14.2}, {"step": "cyclo[CCCHCHCHCH]* → cyclo[CCCCHCHCH]* + H*", "rev-vdW-DF2": [1.18, 1.61, -1.6, 1.0, 2.9], "r²SCAN+rVV10": [1.17, 1.66, -2.1, 0.6, 2.6], "optB88-vdW": [1.22, 1.67, -2.2, 0.5, 2.5], "RPBE": [1.23, 1.67, -2.3, 0.5, 2.5], "bonds_at_the_saddle": "C–H 1.83 Å", "log10_prefactor": 15.2}, {"step": "cyclo[CCCCHCHCH]* → CCHCHCHCC*", "rev-vdW-DF2": [-1.45, 0.72, 6.1, 7.4, 8.3], "r²SCAN+rVV10": [-1.61, 0.73, 6.0, 7.3, 8.2], "optB88-vdW": [-1.32, 0.81, 5.1, 6.6, 7.6], "RPBE": [-1.37, 0.67, 6.7, 7.9, 8.7], "bonds_at_the_saddle": "C–C 1.94 Å", "log10_prefactor": 13.7}, {"step": "CCHCHCHCC* → CCCHCHCC* + H*", "rev-vdW-DF2": [-0.16, 0.51, 8.7, 9.4, 9.9], "r²SCAN+rVV10": [-0.34, 0.38, 10.0, 10.5, 10.9], "optB88-vdW": [-0.03, 0.66, 7.1, 8.1, 8.8], "RPBE": [0.14, 0.81, 5.5, 6.7, 7.6], "bonds_at_the_saddle": "C–H 1.55 Å", "log10_prefactor": 13.9}, {"step": "CCCHCHCC* → CCHCHCC* + C*", "rev-vdW-DF2": [-0.12, 1.32, 0.1, 2.5, 4.2], "r²SCAN+rVV10": [-0.11, 1.41, -0.8, 1.7, 3.5], "optB88-vdW": [-0.09, 1.33, 0.0, 2.4, 4.1], "RPBE": [-0.21, 1.23, 1.1, 3.3, 4.9], "bonds_at_the_saddle": "C–C 1.92 Å", "log10_prefactor": 14.1}, {"step": "CCHCHCHC* → CHCHCHC* + C*", "rev-vdW-DF2": [-0.36, 1.26, 0.3, 2.6, 4.2], "r²SCAN+rVV10": [-0.42, 1.39, -1.1, 1.4, 3.2], "optB88-vdW": [-0.25, 1.26, 0.4, 2.6, 4.2], "RPBE": [-0.29, 1.15, 1.5, 3.5, 5.0], "bonds_at_the_saddle": "C–C 2.04 Å", "log10_prefactor": 13.7}, {"step": "CHCHCHC* → CCHCHC* + H*", "rev-vdW-DF2": [-0.41, 0.32, 11.2, 11.6, 12.0], "r²SCAN+rVV10": [-0.52, 0.28, 11.6, 12.0, 12.2], "optB88-vdW": [-0.32, 0.41, 10.3, 10.8, 11.3], "RPBE": [-0.34, 0.38, 10.6, 11.1, 11.5], "bonds_at_the_saddle": "C–H 1.48 Å", "log10_prefactor": 14.4}, {"step": "CCHCHC* → CHCHC* + C*", "rev-vdW-DF2": [0.09, 1.32, -0.6, 1.8, 3.5], "r²SCAN+rVV10": [-0.02, 1.3, -0.4, 1.9, 3.6], "optB88-vdW": [0.11, 1.35, -0.9, 1.6, 3.3], "RPBE": [0.13, 1.38, -1.2, 1.3, 3.0], "bonds_at_the_saddle": "C–C 1.78 Å", "log10_prefactor": 13.4}, {"step": "CHCHC* → C2H2* + C*", "rev-vdW-DF2": [-1.18, 0.28, 10.6, 11.0, 11.3], "r²SCAN+rVV10": [-1.29, 0.26, 10.9, 11.2, 11.5], "optB88-vdW": [-1.09, 0.41, 9.1, 9.8, 10.3], "RPBE": [-1.07, 0.4, 9.3, 10.0, 10.4], "bonds_at_the_saddle": "C–C 1.74 Å", "log10_prefactor": 13.5}, {"step": "C2H2* → CHC* + H*", "times": "2", "rev-vdW-DF2": [0.09, 0.79, 6.3, 7.5, 8.4], "r²SCAN+rVV10": [-0.01, 0.75, 6.7, 7.9, 8.7], "optB88-vdW": [0.17, 0.86, 5.4, 6.9, 7.9], "RPBE": [0.16, 0.84, 5.7, 7.1, 8.1], "bonds_at_the_saddle": "C–H 1.54 Å", "log10_prefactor": 14.5}, {"step": "CHC* → C2* + H*", "times": "2", "rev-vdW-DF2": [0.84, 1.5, -1.5, 1.1, 2.9], "r²SCAN+rVV10": [0.73, 1.49, -1.4, 1.2, 3.0], "optB88-vdW": [0.82, 1.49, -1.4, 1.1, 3.0], "RPBE": [0.9, 1.55, -2.1, 0.6, 2.5], "bonds_at_the_saddle": "C–H 1.63 Å", "log10_prefactor": 14.3}, {"step": "C2* → 2 C*", "times": "2", "rev-vdW-DF2": [-1.88, 0.79, 4.3, 5.7, 6.7], "r²SCAN+rVV10": [-2.01, 0.79, 4.3, 5.7, 6.7], "optB88-vdW": [-1.68, 0.91, 3.0, 4.6, 5.8], "RPBE": [-1.75, 0.85, 3.7, 5.2, 6.3], "bonds_at_the_saddle": "C–C 1.80 Å", "log10_prefactor": 12.7}, {"step": "2 H* → H2*, with no saddle by assumption", "times": "15/2", "note": "Many starts of H2* fell apart as they relaxed on the learned potential PET-MAD, so the simulation lets it split and rejoin with no saddle, beside any path that has one. DFT didn't test that.", "reaction_energy_eV": {"rev-vdW-DF2": 0.99, "r²SCAN+rVV10": 1.2, "optB88-vdW": 0.89, "RPBE": 0.8}}, {"step": "H2* → H2(g)", "times": "15/2", "rev-vdW-DF2": [0.05, 0.05, 11.3, 11.2, 11.2], "r²SCAN+rVV10": [0.08, 0.08, 11.0, 11.0, 11.0], "optB88-vdW": [0.07, 0.07, 11.1, 11.1, 11.1], "RPBE": [-0.05, 0.0, 12.4, 12.1, 11.9], "log10_prefactor": 11.7}, {"step": "Rh* → Rh(s)", "reaction_energy_eV": {"rev-vdW-DF2": -0.83, "r²SCAN+rVV10": -0.84, "optB88-vdW": -0.76, "RPBE": -0.67}}]}, {"dose": "HCOOH", "sum": "CCHCHCC* + 13 HCOOH(g) + 8 C* → 26 CO(g) + 14 H2(g)", "steps": [{"step": "CCHCHCC* → CCHCHC* + C*", "rev-vdW-DF2": [-1.08, 0.86, 3.5, 5.0, 6.1], "r²SCAN+rVV10": [-1.31, 0.79, 4.2, 5.6, 6.6], "optB88-vdW": [-0.9, 0.99, 2.1, 3.8, 5.1], "RPBE": [-0.89, 0.99, 2.1, 3.9, 5.1], "bonds_at_the_saddle": "C–C 1.81 Å", "log10_prefactor": 12.5}, {"step": "CCHCHC* → CHCHC* + C*", "values": "as above"}, {"step": "HCOOH(g) → HCOOH*", "times": "13", "rev-vdW-DF2": [-0.79, 0.0, 5.1, 5.0, 5.0], "r²SCAN+rVV10": [-0.98, 0.0, 5.1, 5.0, 5.0], "optB88-vdW": [-0.82, 0.0, 5.1, 5.0, 5.0], "RPBE": [-0.17, 0.0, 3.3, 3.2, 3.1]}, {"step": "CHCHC* → C2H2* + C*", "values": "as above"}, {"step": "HCOOH* → HCO* + OH*", "times": "13", "rev-vdW-DF2": [-0.73, 0.28, 8.7, 9.2, 9.5], "r²SCAN+rVV10": [-0.97, 0.15, 10.2, 10.4, 10.5], "optB88-vdW": [-0.7, 0.3, 8.6, 9.1, 9.4], "RPBE": [-0.29, 0.67, 4.6, 5.8, 6.6], "bonds_at_the_saddle": "C–O 1.61 Å", "log10_prefactor": 11.7}, {"step": "C2H2* → CHC* + H*", "values": "as above"}, {"step": "CHC* → CH* + C*", "rev-vdW-DF2": [-0.84, 1.13, 1.2, 3.2, 4.6], "r²SCAN+rVV10": [-0.97, 1.11, 1.4, 3.4, 4.8], "optB88-vdW": [-0.72, 1.21, 0.3, 2.5, 4.0], "RPBE": [-0.74, 1.21, 0.4, 2.5, 4.1], "bonds_at_the_saddle": "C–C 1.92 Å", "log10_prefactor": 13.1}, {"step": "OH* → H* + O*", "times": "13", "rev-vdW-DF2": [0.03, 0.86, 5.6, 6.9, 7.8], "r²SCAN+rVV10": [-0.03, 0.95, 4.7, 6.1, 7.2], "optB88-vdW": [0.06, 0.92, 5.0, 6.4, 7.4], "RPBE": [0.17, 0.95, 4.6, 6.1, 7.1], "bonds_at_the_saddle": "O–H 1.44 Å", "log10_prefactor": 14.5}, {"step": "CH* + O* → HCO*", "rev-vdW-DF2": [0.21, 1.26, -1.2, 1.2, 2.8], "r²SCAN+rVV10": [0.3, 1.4, -2.7, -0.1, 1.8], "optB88-vdW": [0.15, 1.17, -0.3, 1.9, 3.5], "RPBE": [0.12, 1.18, -0.4, 1.9, 3.4], "bonds_at_the_saddle": "C–O 2.04 Å", "log10_prefactor": 12.2}, {"step": "HCO* → CO* + H*", "times": "14", "rev-vdW-DF2": [-0.65, 0.51, 9.2, 10.0, 10.6], "r²SCAN+rVV10": [-0.66, 0.45, 9.8, 10.5, 11.0], "optB88-vdW": [-0.65, 0.56, 8.7, 9.6, 10.2], "RPBE": [-0.87, 0.5, 9.4, 10.1, 10.7], "bonds_at_the_saddle": "C–H 1.43 Å", "log10_prefactor": 14.5}, {"step": "C* + O* → CO*", "times": "12", "rev-vdW-DF2": [-0.24, 1.76, -6.1, -2.8, -0.5], "r²SCAN+rVV10": [-0.05, 1.95, -8.1, -4.5, -2.0], "optB88-vdW": [-0.37, 1.76, -6.1, -2.8, -0.5], "RPBE": [-0.64, 1.67, -5.1, -2.0, 0.2], "bonds_at_the_saddle": "C–O 1.87 Å", "log10_prefactor": 12.6}, {"step": "CO* → CO(g)", "times": "26", "rev-vdW-DF2": [2.12, 2.12, -6.1, -2.3, 0.3], "r²SCAN+rVV10": [2.33, 2.33, -8.4, -4.2, -1.3], "optB88-vdW": [2.06, 2.06, -5.5, -1.8, 0.7], "RPBE": [1.66, 1.66, -1.3, 1.7, 3.7], "log10_prefactor": 16.3}, {"step": "2 H* → H2*, with no saddle by assumption", "times": "14", "values": "as above"}, {"step": "H2* → H2(g)", "times": "14", "values": "as above"}]}]}, "competing_reactions": {"fastest_steps_of_each_reactant_and_ligand": {"Rh(EtCp)(chd)*": [{"step": "Rh(EtCp)(chd)* + H* → Rh(chd)* + EtCpH*", "note": "Its top isn't a converged saddle, but is held where a learned potential's was.", "rev-vdW-DF2": [-2.09, 0.23, 11.5, 11.8, 12.1], "r²SCAN+rVV10": [-2.25, 0.23, 11.4, 11.8, 12.0], "optB88-vdW": [-2.1, 0.26, 11.1, 11.5, 11.8], "RPBE": [-1.21, 0.25, 11.2, 11.6, 11.9], "log10_prefactor": 13.8}, {"step": "Rh(EtCp)(chd)* → Rh(cyclo[C(CHCH3)CHCHCHCH])(chd)* + H*", "values": "as above"}, {"step": "Rh(EtCp)(chd)* → Rh(EtCp)* + chd*", "note": "Its top isn't a converged saddle, but is held where a learned potential's was.", "rev-vdW-DF2": [-2.67, 0.19, 10.8, 11.1, 11.3], "r²SCAN+rVV10": [-2.88, 0.2, 10.7, 11.0, 11.2], "optB88-vdW": [-2.7, 0.15, 11.2, 11.5, 11.6], "RPBE": [-2.22, 0.3, 9.7, 10.2, 10.5], "log10_prefactor": 12.8}, {"step": "Rh(EtCp)(chd)* → Rh(EtCp)(chd)(g)", "rev-vdW-DF2": [1.87, 1.87, -2.5, 1.0, 3.4], "r²SCAN+rVV10": [2.33, 2.33, -7.5, -3.1, -0.1], "optB88-vdW": [1.86, 1.86, -2.4, 1.0, 3.4], "RPBE": [-0.2, 0.0, 13.0, 13.1, 13.1], "log10_prefactor": 17.4}], "HCOOH*": [{"step": "HCOOH* → HCOO* + H*", "rev-vdW-DF2": [-0.68, 0.4, 10.5, 11.0, 11.3], "r²SCAN+rVV10": [-0.82, 0.41, 10.4, 10.9, 11.2], "optB88-vdW": [-0.69, 0.41, 10.5, 10.9, 11.2], "RPBE": [-0.5, 0.46, 9.8, 10.4, 10.8], "bonds_at_the_saddle": "O–H 1.48 Å", "log10_prefactor": 14.5}, {"step": "HCOOH* → COOH* + H*", "rev-vdW-DF2": [-0.78, 0.22, 10.2, 10.4, 10.6], "r²SCAN+rVV10": [-1.0, 0.07, 11.8, 11.7, 11.7], "optB88-vdW": [-0.67, 0.32, 9.2, 9.6, 9.9], "RPBE": [-0.4, 0.56, 6.6, 7.4, 8.0], "bonds_at_the_saddle": "C–H 1.32 Å", "log10_prefactor": 12.4}, {"step": "HCOOH* → HCOOH(g)", "rev-vdW-DF2": [0.79, 0.79, 8.2, 9.5, 10.4], "r²SCAN+rVV10": [0.98, 0.98, 6.1, 7.8, 9.0], "optB88-vdW": [0.82, 0.82, 7.8, 9.2, 10.1], "RPBE": [0.17, 0.17, 13.0, 13.1, 13.1], "log10_prefactor": 16.4}], "(EtCp)*": [{"step": "(EtCp)* → cyclo[C(CHCH3)CHCHCHCH]* + H*", "rev-vdW-DF2": [-0.44, 0.23, 11.0, 11.3, 11.4], "r²SCAN+rVV10": [-0.57, 0.17, 11.7, 11.8, 11.9], "optB88-vdW": [-0.4, 0.3, 10.3, 10.6, 10.9], "RPBE": [-0.15, 0.46, 8.5, 9.2, 9.7], "bonds_at_the_saddle": "C–H 1.39 Å", "log10_prefactor": 13.2}], "chd*": [{"step": "chd* → cyclo[CH2CHCHCHCHCH]* + H*", "rev-vdW-DF2": [-0.64, 0.18, 12.1, 12.3, 12.4], "r²SCAN+rVV10": [-0.72, 0.16, 12.3, 12.5, 12.6], "optB88-vdW": [-0.59, 0.25, 11.3, 11.6, 11.9], "RPBE": [-0.49, 0.29, 10.9, 11.3, 11.6], "bonds_at_the_saddle": "C–H 1.44 Å", "log10_prefactor": 13.9}, {"step": "chd* → chd(g)", "rev-vdW-DF2": [2.68, 2.68, -10.4, -5.4, -2.0], "r²SCAN+rVV10": [3.12, 3.12, -15.1, -9.3, -5.3], "optB88-vdW": [2.59, 2.59, -9.4, -4.6, -1.3], "RPBE": [1.02, 1.02, 7.3, 9.2, 10.5], "log10_prefactor": 18.1}]}, "the_precursor_alone": {"about": "One dose and purge of the precursor on the clean face at 400 °C, in rev-vdW-DF2's simulation.", "gases_given_off_less_taken_up_per_nm2": {"H2(g)": 10, "Rh(EtCp)(chd)(g)": -2.0, "C6H6(g)": 1.8}, "left_on_each_nm2": {"C*": 7.5, "CCHCHCC*": 1.3, "CCCHCHCC*": 0.18, "CCHCHC*": 0.08}, "one_of_its_routes": "Rh(EtCp)(chd)(g) → Rh(s) + C6H6(g) + CCHCHCC* + 9/2 H2(g) + 2 C*", "steps": [{"step": "Rh(EtCp)(chd)(g) → Rh(EtCp)(chd)*", "values": "as above"}, {"step": "Rh(EtCp)(chd)* → Rh(cyclo[C(CHCH3)CHCHCHCH])(chd)* + H*", "values": "as above"}, {"step": "Rh(cyclo[C(CHCH3)CHCHCHCH])(chd)* → Rh(chd)* + cyclo[C(CHCH3)CHCHCHCH]*", "values": "as above"}, {"step": "Rh(chd)* → Rh(cyclo[CH2CHCHCHCHCH])* + H*", "values": "as above"}, {"step": "Rh(cyclo[CH2CHCHCHCHCH])* → Rh* + cyclo[CH2CHCHCHCHCH]*", "values": "as above"}, {"step": "cyclo[C(CHCH3)CHCHCHCH]* → cyclo[C(CHCH2)CHCHCHCH]* + H*", "values": "as above"}, {"step": "cyclo[C(CHCH2)CHCHCHCH]* → cyclo[C(CHCH)CHCHCHCH]* + H*", "values": "as above"}, {"step": "cyclo[C(CHCH)CHCHCHCH]* → CHCHCHCHCCHCH*", "values": "as above"}, {"step": "cyclo[CH2CHCHCHCHCH]* → C6H6* + H*", "values": "as above"}, {"step": "CHCHCHCHCCHCH* → CHCHCCHCHCHC* + H*", "values": "as above"}, {"step": "CHCHCCHCHCHC* → CCHCHCHC* + C2H2*", "values": "as above"}, {"step": "C6H6* → C6H6(g)", "rev-vdW-DF2": [2.91, 2.91, -13.9, -8.6, -4.8], "r²SCAN+rVV10": [3.36, 3.36, -18.7, -12.5, -8.2], "optB88-vdW": [2.76, 2.76, -12.3, -7.2, -3.7], "RPBE": [1.21, 1.21, 4.2, 6.4, 7.9], "log10_prefactor": 17.0}, {"step": "CCHCHCHC* → CHCHCHC* + C*", "values": "as above"}, {"step": "CHCHCHC* → CCHCHC* + H*", "values": "as above"}, {"step": "C2H2* → CHC* + H*", "values": "as above"}, {"step": "CHC* → C2* + H*", "values": "as above"}, {"step": "C2* → 2 C*", "values": "as above"}, {"step": "CCHCHC* + C* → CCHCHCC*", "rev-vdW-DF2": [1.08, 1.94, -7.7, -4.1, -1.5], "r²SCAN+rVV10": [1.31, 2.1, -9.3, -5.5, -2.7], "optB88-vdW": [0.9, 1.89, -7.1, -3.6, -1.1], "RPBE": [0.89, 1.88, -7.0, -3.5, -1.1], "bonds_at_the_saddle": "C–C 1.81 Å", "log10_prefactor": 13.0}, {"step": "2 H* → H2*, with no saddle by assumption", "times": "9/2", "values": "as above"}, {"step": "H2* → H2(g)", "times": "9/2", "values": "as above"}, {"step": "Rh* → Rh(s)", "values": "as above"}]}, "by_thermodynamics": {"about": "Each reactant's most favourable overall reaction by itself or with the film, whatever its rate, among the calculated solids and this network's gases, by rev-vdW-DF2's free energy at 300 °C.", "Rh(EtCp)(chd)": {"reaction": "Rh(EtCp)(chd)(g) → Rh(s) + 35/4 C(s) + 17/4 CH4(g)", "electronic energy, and free energy at 200, 300 and 400 °C with each gas at 1 bar, in eV": {"rev-vdW-DF2": [-5.1, -7.24, -7.64, -8.02], "r²SCAN+rVV10": [-5.25, -7.4, -7.79, -8.17], "optB88-vdW": [-5.29, -7.44, -7.83, -8.21], "RPBE": [-4.25, -6.39, -6.79, -7.17]}, "agreement": "The functionals agree on the sign at 300 °C, where they differ by up to 1.04 eV, or 14% of its mean size."}, "HCOOH": {"reaction": "HCOOH(g) → 3/4 CO2(g) + 1/4 CH4(g) + 1/2 H2O(g)", "electronic energy, and free energy at 200, 300 and 400 °C with each gas at 1 bar, in eV": {"rev-vdW-DF2": [-0.78, -0.84, -0.9], "r²SCAN+rVV10": [-0.51, -0.81, -0.87, -0.93], "optB88-vdW": [-0.5, -0.8, -0.86, -0.92], "RPBE": [-0.62, -0.92, -0.98, -1.04]}}}, "decomposition_in_the_gas": {"method": "Single points in Gaussian bases in our DFT code, on PBE0-D3(BJ) structures, for the single steps that a search with the learned potential OrbMol-v2 found likeliest. Saddles have transition-state theory's rates, and bonds that break without one a ceiling, from rejoining at every collision. The rates are for 10 Pa of the vapour in 100 Pa of N2, and are forward ones alone, so less is lost where the products rejoin. Surfaces, chains and routes of several steps aren't counted, and can be far faster. Against 5 measured rates of silanes' and aluminium alkyls' eliminations at high pressure, the rates were off by a mean factor of 18.1 in ωB97M-V, 19.8 in PBE0-D3(BJ) and 86.0 in r²SCAN-D4. As free-energy barriers, in ωB97M-V, 8 differences between them of over 0.2 eV (0.68 on average) were 29% off, and 100% had the right sign. So ωB97M-V missed our pass mark (tenfold, with differences under 50% off and 85% right in sign). No transition metal's rate was checked, nor the slowing at low pressure. These rates aren't in the simulation.", "Rh(EtCp)(chd)": {"fastest_at_400_°C": "Rh(EtCp)(chd) → Rh(EtCp) + chd", "doubts": ["A cyclic diene can pass its hydrogens to the metal and on to another ligand, or lose them as H2, in several steps, which the total lacks.", "Some of these results are doubtful; see the notes after them."], "log10 of a ceiling on the calculated channels' forward rate per second at 200, 300 and 400 °C": {"ωB97M-V": [-13.1, -7.1, -2.9], "PBE0-D3(BJ)": [-15.3, -8.9, -4.4], "r²SCAN-D4": [-17.5, -10.7, -6.0], "ωB97M(2)": [-20.3, -13.0, -7.9], "CCSD(T)": [-18.8, -11.8, -6.9]}, "notes_on_the_results": {"doubts": ["The fastest channel, Rh(EtCp)(chd) → Rh(EtCp) + chd, needs a change of spin, so its real rate may be lower by many powers of ten.", "ωB97M-V's energy of Rh(EtCp)(chd) → Rh(EtCp) + chd is 52 kJ/mol below CCSD(T)'s 373 (both electronic), so the main value is unsure."]}}, "HCOOH": {"fastest_at_400_°C": "HCOOH → H2O + CO", "log10 of the calculated channels' forward rate per second at 200, 300 and 400 °C": {"ωB97M-V": [-18.4, -13.1, -9.4], "PBE0-D3(BJ)": [-18.0, -12.8, -9.1], "r²SCAN-D4": [-16.7, -11.7, -8.2], "ωB97M(2)": [-18.3, -13.0, -9.3], "CCSD(T)": [-18.4, -13.1, -9.3]}}}}, "simulated_growth": {"about": "Simulated every 25 °C. Growth is the metal's atoms a nm² in the last cycle, and counts from 0.15. It's unlimited, as in chemical vapour deposition, if it's over 30 or if a dose of the precursor by itself still deposits over a quarter as much after 200 to 1,900 s of it, on the shared steps, which lack any traps or routes that this cycle's add. That deposit may then still be changing, by tenfold or more. What one reactant deposits otherwise is named at about that share, and etching is a net loss of the metal. Such rates assume an endless supply of gas. Self-limited growth needn't be saturated, since the cycle may clear the residues that stop a reactant by itself. A window is where growth is self-limited, the metal's share of the deposit is within 9 at.% of the film's, the precursor doesn't go on depositing with its residues, and no foreign solid is named. One is named only if it's favoured at the end of every dose (in unlimited growth, of the precursor's), among the elements and the incomplete set of compounds, nearly all binary, that were calculated. The face also has to hold over one atom a nm² of each of its foreign elements, even if only in whole ligands, so a solid may be favoured within a window too. Of several, the one that gains most for each of its atoms is named, though another may be more stable. Where the cycles swing, and no solid passes that test in all of them, one that passes it in over half of them is named. All four functionals put every checked deposition from a halide, a carbonyl or RuO4 too far uphill, by about half of its enthalpy's mean size, so a lack of growth, or etching, may be false even where they agree.", "doubt": "The precursor's carbon has no sink in the model's main runs, so any that stays shuts the face, and limits the growth by assumption. A lack of deposition by the precursor alone, or a window's upper end, is therefore no sign that it's stable. In the other limit, if its carbon can also become graphite with no barrier, which may be too easy, the precursor alone first goes on depositing at 275 °C in rev-vdW-DF2. Only bare C atoms and chains become graphite, so any other fragments can jam the face, and delay that by over 100 K. At 350 to 375 °C in optB88-vdW the cycles don't settle, but swing, and their mean is given. Such swings need the model's uniform layer, and may not be real. Whether rev-vdW-DF2 has a window rests on which adsorbates are assumed to crowd each other.", "rev-vdW-DF2": {"outcomes": {"50 °C": "no growth of Rh", "75 to 300 °C": "no growth of Rh, with solid C favoured", "325 to 375 °C": "self-limited growth, with solid C favoured", "400 to 650 °C": "self-limited growth"}, "°C": [100, 150, 200, 250, 300, 350, 400], "Rh in a cycle": [0, 0, 0, 0, 0.038, 0.39, 1.4], "Rh from the precursor alone, with no sink for its carbon": [0, 0, 0, 0, 0, 0, 0], "Rh from the precursor alone, if its residues can form solids, and its carbon graphite, with no barrier": [0, 0, 0.0051, 0.0054, 3.4, 6.0, 91], "C left in broken ligands by its first dose": [19, 19, 19, 19, 18, 17, 16], "at_300_°C_where_the_cycles_give_no_growth": {"left_on_each_nm2": {"C*": 2.2, "CCHCHC*": 2.1, "CCHCHCC*": 1.4, "O*": 0.4}, "most_limiting_step": "C* + O* → CO*, in the dose and purge of HCOOH. Its barrier on the bare face is 1.76 eV. Made ten times faster both ways, it raises the growth a few cycles later from 0.038 to 0.13, the most of 32 tried that pile up no residue. Over the last 20 of 200 more cycles the mean growth is 0.12 with that haste, and 0.038 without."}}, "r²SCAN+rVV10": {"outcomes": {"50 to 100 °C": "no growth of Rh", "125 to 325 °C": "no growth of Rh, with solid C favoured", "350 to 425 °C": "self-limited growth, with solid C favoured", "450 to 650 °C": "self-limited growth"}, "°C": [100, 150, 200, 250, 300, 350, 400], "Rh in a cycle": [0, 0, 0, 0, 0.0085, 0.28, 1.4], "Rh from the precursor alone, with no sink for its carbon": [0, 0, 0, 0, 0, 0, 0], "Rh from the precursor alone, if its residues can form solids, and its carbon graphite, with no barrier": [0, 0, 0.0057, 0, 0.012, 3.5, 4.3], "C left in broken ligands by its first dose": [21, 21, 22, 20, 19, 18, 16], "at_325_°C_where_the_cycles_give_no_growth": {"left_on_each_nm2": {"C*": 3.5, "O*": 2.4, "CCHCHC*": 2.2, "CCHCHCHC*": 0.6}, "most_limiting_step": "C* + O* → CO*, in the dose and purge of HCOOH. Its barrier on the bare face is 1.95 eV. Made ten times faster both ways, it raises the growth a few cycles later from 0.06 to 0.18, the most of 35 tried that pile up no residue. Over the last 20 of 200 more cycles the mean growth is 0.17 with that haste, and 0.06 without."}}, "optB88-vdW": {"outcomes": {"50 to 325 °C": "no growth of Rh, with solid C favoured", "350 to 375 °C": "self-limited growth, with solid C favoured", "400 to 650 °C": "self-limited growth"}, "°C": [100, 150, 200, 250, 300, 350, 400], "Rh in a cycle": [0, 0, 0, 0, 0.011, 0.54, 2.5], "Rh from the precursor alone, with no sink for its carbon": [0, 0, 0, 0, 0, 0, 0], "Rh from the precursor alone, if its residues can form solids, and its carbon graphite, with no barrier": [0, 0, 0.0068, 0, 3.7, 5.2, 60], "where_the_layer_swings_from_cycle_to_cycle_so_that_the_last_ones'_mean_is_given": "350 to 375 °C", "C left in broken ligands by its first dose": [19, 19, 19, 19, 19, 18, 18], "at_325_°C_where_the_cycles_give_no_growth": {"left_on_each_nm2": {"CCHCHCC*": 3.0, "C*": 1.5, "CCHCHC*": 0.75, "O*": 0.34}, "most_limiting_step": "C* + O* → CO*, in the dose and purge of HCOOH. Its barrier on the bare face is 1.76 eV. Made ten times faster both ways, it raises the growth a few cycles later from 0.07 to 0.28, the most of 36 tried that pile up no residue. Over the last 20 of 200 more cycles the mean growth is 0.58 with that haste, and 0.07 without."}}, "RPBE": {"outcomes": {"50 to 650 °C": "no growth of Rh"}, "°C": [100, 150, 200, 250, 300, 350, 400], "Rh in a cycle": [0, 0, 0, 0, 0, 0, 0], "Rh from the precursor alone, with no sink for its carbon": [0, 0, 0, 0, 0, 0, 0], "Rh from the precursor alone, if its residues can form solids, and its carbon graphite, with no barrier": [0, 0, 0, 0, 0, 0, 0], "C left in broken ligands by its first dose": [0, 0, 0, 0, 0, 0.0074, 0.014], "at_400_°C_where_the_cycles_give_no_growth": {"left_on_each_nm2": {"O*": 0.73}, "most_limiting_step": "Rh(EtCp)(chd)* → Rh(cyclo[C(CHCH3)CHCHCHCH])(chd)* + H*, in the dose and purge of Rh(EtCp)(chd). Its barrier on the bare face is 0.38 eV. Made ten times faster both ways, it raises the growth a few cycles later from 0.002 to 0.0092, the most of 42 tried that pile up no residue. Over the last 20 of 200 more cycles the mean growth is 0.0092 with that haste, and 0.002 without."}}, "rev-vdW-DF2, if every adsorbate crowds every other": {"50 to 575 °C": "no growth of Rh, with solid C favoured", "600 °C": "self-limited growth, with solid C favoured", "625 to 650 °C": "self-limited growth"}}, "one_simulated_cycle": {"about": "Cycle 30 of rev-vdW-DF2's simulation at 400 °C, on each nm². Only the largest amounts are given.", "doses": [{"dose": "Rh(EtCp)(chd)", "gases_given_off_less_taken_up": {"H2(g)": 7.1, "Rh(EtCp)(chd)(g)": -1.4, "C6H6(g)": 1.2}, "left_after_its_purge": {"C*": 9.3, "CCHCHCC*": 0.62, "CCHCHC*": 0.16, "CCCHCHCC*": 0.063}}, {"dose": "HCOOH", "gases_given_off_less_taken_up": {"HCOOH(g)": -290000, "H2(g)": 290000, "CO2(g)": 290000, "CO(g)": 5800, "H2O(g)": 5800}, "left_after_its_purge": {"C*": 2.9}}]}, "simulated_window_up_to_400_°C": {"rev-vdW-DF2": "400 °C", "r²SCAN+rVV10": "none", "optB88-vdW": "400 °C", "RPBE": "none", "agreement": "The functionals disagree on whether there is one.", "rev-vdW-DF2, if every adsorbate crowds every other": "none", "what the precursor's own deposition leaves of each window if its carbon can also become graphite with no barrier": {"rev-vdW-DF2": "none", "optB88-vdW": "none"}, "caveat": "Within rev-vdW-DF2's window, a long dose of the precursor by itself favours solid C. It might go on decomposing on that solid, which the model can't show, so a real window may end far lower.", "solids_within_a_cycle": "At 400 °C rev-vdW-DF2 favours solid C after Rh(EtCp)(chd), by 0.68 eV an atom. The model keeps such atoms on top, for another dose to remove, so a real film may be less pure, or that solid.", "self-limited growth, without the window's other conditions": {"rev-vdW-DF2": "325 to 400 °C", "r²SCAN+rVV10": "350 to 400 °C", "optB88-vdW": "350 to 400 °C", "RPBE": "none"}}}